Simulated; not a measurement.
{"fragment": "NH2", "formula": "H2N", "face": "D0₂₃-ZrAl₃(110)", "about": "Part of a network of reactions for the thermal atomic layer deposition of ZrAl3 on itself. The slab was cut from the crystal at rev-vdW-DF2's lattice (a = 4.007, c = 17.296 Å), and is 8.6 Å thick, with its lowest 57% of atoms held and Al outermost. In rev-vdW-DF2 it had the lowest surface energy of 26 endings of 5 low-index faces that aren't polar, each in its smallest cell, at chemical potentials midway between those of the film's equilibria with its two neighbouring solids. In rev-vdW-DF2's tests of this slab with Cl, CO and an adatom, a finer k-mesh than the energies' moved an energy of adsorption by up to 0.03 eV (1.9%), a wider cell (where the site was the same) by 0.01 eV (0.7%), and more held layers by 0.05 eV (3.6%), where the percentages are of those energies' mean size. The film is taken to be this form of the crystal, though it may grow in another, or be amorphous.", "method": "Plane-wave PAW DFT. rev-vdW-DF2 made the structures and vibrations, from starts that learned potentials proposed, and r²SCAN+rVV10, optB88-vdW and RPBE are single points on those structures. optB88-vdW is close kin to rev-vdW-DF2, so their agreement shows little, and RPBE has no dispersion, so it binds large fragments too weakly. A star marks what is adsorbed. Each fragment is alone in its cell on a clean face, where a film that grows is crowded and rough. Energies are electronic, with no zero-point energy unless they say so. The slab is Al66Zr18, with its lowest 48 atoms held, in a cell of 1.47 nm² by 22.5 Å, with a dipole correction. Its k-mesh is 2×2 shifted for structures and 3×3 shifted for energies, which are extrapolated from a Gaussian smearing of 0.2 eV. Each energy had a search for lower electronic states. rev-vdW-DF2's also tested for a magnet, and the other methods have spin only where it found one. Free molecules and solids were relaxed in rev-vdW-DF2 too, in cells and meshes of their own, and each method has one cutoff for them and the slab. Atoms count as bonded within 1.22 times the sum of their covalent radii plus 0.1 Å, and hollows of different stacking aren't told apart. Wavenumbers are with the slab held still, so by the reduced mass the stretch of a bond to one of its atoms is too low, by up to about half where that atom is much the lighter.", "search": "The learned potential PET-MAD relaxed 32 starts, which were made by docking it at random sites. It then tried 16 changes to the lowest. Another learned potential relaxed 96 more starts. DFT relaxed 2 of the proposed structures.", "known_errors": ["Against 9 binding energies of H, O and small molecules on Ru, Rh and Ir, derived from measurements, the mean absolute error was 0.33 eV (29% of the mean size) in rev-vdW-DF2, 0.49 (43%) in r²SCAN+rVV10, 0.33 (29%) in optB88-vdW and 0.29 (25%) in RPBE. In rev-vdW-DF2, all of them were too strong. RPBE's error is mostly that of NH₃ and two alkanes, which it binds too weakly or not at all. In rev-vdW-DF2, 7 differences between them of over 0.2 eV (0.61 on average) were 25% off, and 100% had the right sign. So rev-vdW-DF2 missed our pass mark (0.2 eV and 25%, with differences under 50% off and 85% right in sign). Trends between faces are barely tested. No measured case had a halogen, a precursor or a large ligand, or was on Mo or a compound.", "A random 75 early fragments were searched again, about three times as hard and from another seed. In rev-vdW-DF2 that found a state over 0.1 eV lower (3% of a mean formation energy) in 6 of them, by at most 0.8 eV. The larger ones among them had had about 50 to 65 starts on PET-MAD, where later ones have 112."], "formation_energy_eV": {"reaction": "NH3(g) → NH2* + 0.5 H2(g)", "rev-vdW-DF2": -1.52, "r²SCAN+rVV10": -1.63, "optB88-vdW": -1.56, "RPBE": -1.15, "range": "0.48 eV, 33% of their mean size (0.11 eV without RPBE)", "signs": "agree"}, "in_rev-vdW-DF2": {"bonded": "N to 2 Al", "bonds_to_the_slab_Å": {"N1–Al(s)": [1.99, 1.99]}, "own_bonds_Å": {"N1–H2": 1.03, "N1–H3": 1.03}, "bader_charge_e": -0.88, "bader_charges_e": {"N1": -1.61, "H2": 0.36, "H3": 0.36}, "work_function_eV": {"clean": 4.21, "with_it": 3.86}, "largest_move_of_a_slab_atom_Å": 0.14, "wavenumbers_cm-1": "151 354 419 578 799 805 1502 3324 3405", "poses_and_their_eV_above_it_on_the_structures_mesh": [["N to 2 Al", 0.0], ["N to 2 Al", 0.45]], "structure_Å": "N1 0.00 0.00 1.35; H2 -0.59 0.58 1.96; H3 0.59 -0.58 1.95; Al(s) -1.05 -1.07 0.03; Al(s) 1.05 1.07 0.03"}, "run_times": ["a search for a fragment's poses with the learned potential PET-MAD (87 atoms): 126 s on 16 vCPUs (Intel Xeon).", "relaxations with a learned potential, and not DFT (87 atoms): 12 s on one shared H100.", "rev-vdW-DF2 relaxation of a slab, 3 runs (84 to 87 atoms): 34 to 93 s each on 16 vCPUs (AMD EPYC, Intel Xeon).", "rev-vdW-DF2 single point on a slab, with a search for lower electronic states, 3 runs (84 to 87 atoms): 20 to 635 s each on 16 vCPUs (AMD EPYC, Intel Xeon).", "r²SCAN+rVV10 single point on a slab, with a search for lower electronic states, 2 runs (84 to 87 atoms): 74 to 160 s each on 16 vCPUs (AMD EPYC, Intel Xeon).", "optB88-vdW single point on a slab, with a search for lower electronic states, 2 runs (84 to 87 atoms): 36 to 95 s each on 16 vCPUs (AMD EPYC, Intel Xeon).", "RPBE single point on a slab, with a search for lower electronic states, 2 runs (84 to 87 atoms): 25 to 35 s each on 16 vCPUs (AMD EPYC).", "rev-vdW-DF2 force constants of an adsorbate by finite differences in the DFT code (87 atoms): 187 s on 16 vCPUs (AMD EPYC)."]}